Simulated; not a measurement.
{"formula": "SrMgAgZn", "space_group": "R3m", "property": "plasma frequency and Fermi velocity", "method": {"name": "r²SCAN", "program": "The DFT code and BoltzTraP2 26.3.1", "known_error": "In our tests on 28 metals, its plasma frequencies missed the measured ones by 13% in the median and were mostly too high, most of all in the magnets Fe and FeSn, at 1.7 and 2.6 times the measured."}, "notes": ["BoltzTraP2 interpolated the bands from 550 irreducible k-points. The sums over the Fermi surface are at 300 K, without spin–orbit coupling. The plasma frequency is Drude's, unscreened. All electrons are taken to have one mean free path λ, which isn't calculated. Correlations that make electrons heavier are left out."], "structure": {"cell": {"a": 4.697, "c": 16.311}, "sites": [["Sr", "3a", 0, 0, 0], ["Mg", "3a", 0, 0, 0.4975], ["Ag", "3a", 0, 0, 0.8062], ["Zn", "3a", 0, 0, 0.1959]], "relaxed_in": "r²SCAN", "starting_structure": "a calculated one from the Alexandria database"}, "values": {"plasma_frequency_eV": 5.54, "rms_fermi_velocity_1e5_m_per_s": 7.65, "resistivity_times_mean_free_path_1e-16_ohm_m2": 13.5, "lowest_plasma_frequency_eV": 4.34, "highest_plasma_frequency_eV": 6.05, "resistivity_times_mean_free_path_along_best_axis_1e-16_ohm_m2": 11.9, "resistivity_times_mean_free_path_along_worst_axis_1e-16_ohm_m2": 18.1}, "ground_state": {"method": "r²SCAN", "program": "dft", "energy_above_hull_meV_per_atom": 41, "magnetic_order": "none"}, "notes_on_the_results": {"notes": ["The plasma frequency is 6.05 eV in the ab plane and 4.34 along c, with a root mean square of 5.54. On their own k-mesh, these sums have 0.52 states per eV and atom at the Fermi level.", "The resistivity times λ is 11.9 × 10⁻¹⁶ Ω m² in the ab plane and 18.1 along c, with a harmonic mean of 13.5."]}, "run_times": {"this_property": ["r²SCAN single point with band energies, 4 runs (4 atoms, 500 k-points): from 13 s (bands at 80 k-points) to 26 s (bands at 320 k-points) on 4 vCPUs (AMD EPYC), summing to 78 s.", "r²SCAN single point with band energies (4 atoms, 500 k-points, bands at 550 k-points): 7 s on 16 vCPUs (AMD EPYC).", "BoltzTraP2, band interpolation and Boltzmann transport, 3 runs (4 atoms, 3 bands): from 8 s (80 irreducible k-points) to 14 s (208 irreducible k-points) on 4 vCPUs (AMD EPYC), summing to 32 s.", "Together these used 9.2 vCPU-minutes."]}}